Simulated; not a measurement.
{"title": "Ordered monolayers of R–SO₃H (R = phenyl) on bare monoclinic WO₃(001)", "method": "Plane-wave PAW DFT in VASP 6.6.1, at 0 K with no vibrations. rev-vdW-DF2 relaxed the structures, and r²SCAN+rVV10, optB88-vdW and BEEF-vdW are single points on those. The three vdW-DFs use VASP's recommended PAW datasets at 500 eV, and r²SCAN+rVV10 harder ones at 600 eV. The single points have real-space projectors, a dipole correction and on a metal a finer mesh of k-points than the relaxations. Smearing is Gaussian, of 0.15 eV on a metal and otherwise 0.03, and energies are extrapolated to none. At each density, rigid molecules with extended chains were packed from random starts, the learned potential PET-MAD-S with D3 relaxed and varied the best of those, and DFT relaxed the lowest few. The free molecule is the lowest of up to four conformers, with its chain extended. A second search on the potential began from the lowest arrangements of the heads and their protons that it had found with ethyl tails.", "known_errors": "This kind of calculation missed our marks against measured monolayers, each of which was compared at its measured density, or else at the one with the lowest energy per molecule. For 33 layers the change of work function was off by 0.5 to 0.6 eV (69 to 87%, by the functional), mostly too negative, which is about as poor as guessing one value. Only 8 of those were measured from a clean face, and there rev-vdW-DF2 was off by 0.4 eV (56%). The tilts of 22 were off by 23° (109%), mostly too large. The thicknesses of 13 were off by 18%, and the densities of 18 by 19%, both mostly too small. The energies are unchecked. A second, harder search of 55 random layers found a packing over 0.1 eV lower for 3 of them, by up to 0.3 eV (16%). It moved their changes of work function, which depend strongly on the packing, by about 0.14 eV (12%) on average, and by up to 1.6 eV. Finer k-points moved 16 layers' energies by at most 0.02 eV (0.3% on average). The layer is a perfect crystal with at most three molecules in its cell, on a flat face. So small a cell can space the heads unevenly, which overstates a layer's crowding. A real layer has disordered chains, domains and pinholes, and may rebuild the face, as thiolates do on Cu, Ag and Au by binding adatoms. The search started from the stated form of the head, with acidic protons free to move, so another form may be lower. No barrier to forming the layer, or to its falling apart, was calculated. The energies leave out the entropy that a gas loses on binding, and any solvent, so they don't by themselves say which density forms. ", "face": {"name": "bare monoclinic WO₃(001)", "made": "The slab was cut from the bulk crystal, with 4 layers of octahedra, of which the lowest 2 are held. Half of the outer W keep their upright O. Its back is bare and relaxed. It keeps the lattice constants of r²SCAN+rVV10, and was relaxed again in each layer's own cell.", "caveat": "The crystal's relaxed lattice is up to 2.5% from the measured one (Acta Cryst. B 25, 1420), and the slab's W planes lie 3 to 4% further apart than in that relaxed crystal."}, "molecule": {"formula": "C₆H₆O₃S", "smiles": "OS(=O)(=O)c1ccccc1", "R": "phenyl"}, "equation": "R–SO₃H → RSO₃* + H*", "notation": "* marks what is on the face, and a negative energy is downhill from the clean face and the gas. The H* is on one of the face's anions. A tilt is from the face's normal, and the thickness runs from the clean face's highest atom to each molecule's highest, both other than H, and is averaged over the cell's molecules. The change of work function is that of the vacuum level over the face, against that under the slab. It leaves out band bending.", "layers": [{"molecules_per_nm²": 3.69, "area_per_molecule_Å²": 27.1, "molecules_in_the_cell": 2, "k_points": "2×2", "energy_of_the_equation_per_molecule_eV": {"rev-vdW-DF2": -1.52, "r²SCAN+rVV10": -1.69, "optB88-vdW": -1.79, "BEEF-vdW": -0.97}, "energy_per_area_in_rev-vdW-DF2_eV_per_nm²": -5.6, "change_of_work_function_eV": {"rev-vdW-DF2": -2.59, "r²SCAN+rVV10": -2.61, "optB88-vdW": -2.61, "BEEF-vdW": -2.56}, "tilt_of_each_tail_degrees": [28, 29], "thickness_Å": 4.9, "each_molecule's_bonds_to_the_face_Å": ["O–W 2.33", "O–W 2.34"], "packings_relaxed_with_the_potential": 428, "DFT's_other_packings_above_it_eV_per_molecule": [0.03, 0.03], "doubts": ["Some of these results are doubtful; see the notes after them."], "notes_on_the_results": {"doubts": ["Protons moved as it relaxed. In each cell the molecules have given none to the face, where by the equation they give 2. The values are of the relaxed structure."]}}, {"molecules_per_nm²": 1.84, "area_per_molecule_Å²": 54.2, "molecules_in_the_cell": 1, "k_points": "2×2", "energy_of_the_equation_per_molecule_eV": {"rev-vdW-DF2": -1.43, "r²SCAN+rVV10": -1.56, "optB88-vdW": -1.67, "BEEF-vdW": -1.04}, "energy_per_area_in_rev-vdW-DF2_eV_per_nm²": -2.6, "change_of_work_function_eV": {"rev-vdW-DF2": -1.44, "r²SCAN+rVV10": -1.45, "optB88-vdW": -1.45, "BEEF-vdW": -1.44}, "tilt_of_each_tail_degrees": [61], "thickness_Å": 3.5, "each_molecule's_bonds_to_the_face_Å": ["O–W 2.26"], "packings_relaxed_with_the_potential": 230, "DFT's_other_packings_above_it_eV_per_molecule": [0.08, 0.09], "doubts": ["Some of these results are doubtful; see the notes after them."], "notes_on_the_results": {"doubts": ["Protons moved as it relaxed. In each cell the molecules have given none to the face, where by the equation they give 1. The values are of the relaxed structure."]}}], "between_the_densities": {"molecules_per_nm²_with_the_lowest_energy_per_molecule": {"rev-vdW-DF2": 3.69, "r²SCAN+rVV10": 3.69, "optB88-vdW": 3.69, "BEEF-vdW": 1.84}, "one_density_is_within_0.05_eV_of_the_lowest_in_every_method": false, "energy_of_each_added_molecule_eV": {"from 1.84 to 3.69 per nm²": {"rev-vdW-DF2": -1.6, "r²SCAN+rVV10": -1.8, "optB88-vdW": -1.9, "BEEF-vdW": -0.9}}, "note": "An added molecule's energy is a small difference between two layers, which magnifies their errors several times."}, "structure_of_one_layer": {"molecules_per_nm²": 3.69, "cell_Å": [[5.187, 5.208, 0.0], [-5.229, 5.208, 0.0], [0.0, 0.0, 42.0]], "atoms_Å": ["O -0.80 6.32 1.00 held", "O -1.10 1.44 1.01 held", "O 2.88 4.85 2.70 held", "O -2.56 7.49 2.78 held", "O -4.86 5.13 2.78 held", "W 4.05 6.33 2.66 held", "W -1.08 6.26 2.66 held", "O -2.29 4.81 2.75 held", "O 0.05 7.77 3.19 held", "W -3.74 3.76 3.41 held", "W 1.56 3.66 3.41 held", "O 0.37 5.11 3.17 held", "O 2.63 7.51 3.17 held", "O 0.11 2.53 3.24 held", "O 4.07 5.95 4.96 held", "O -1.42 6.23 4.98 held", "O 1.92 3.69 5.10 held", "O -3.69 4.07 5.10 held", "O 0.40 7.39 6.67 held", "O -2.21 2.54 6.73 held", "O 0.05 4.71 6.72 held", "W -1.01 6.20 6.66 held", "W -1.07 1.10 6.66 held", "O 0.46 2.13 6.73 held", "O 2.63 5.15 7.22 held", "W 1.60 3.62 7.29 held", "W -3.71 3.69 7.29 held", "O -0.02 9.96 7.22 held", "O -2.19 7.70 7.23 held", "O -2.53 5.11 7.28 held", "O -0.68 6.24 8.86 held", "O -0.98 1.37 8.87 held", "O 1.51 8.45 9.00", "O 1.20 3.58 9.01", "O 3.12 4.65 10.55", "O -2.56 7.25 10.64", "O -4.63 5.12 10.64", "W 4.22 6.15 10.59", "W -1.03 6.18 10.59", "O -2.03 4.60 10.64", "O 0.02 7.74 11.12", "W 1.60 8.75 11.17", "W 1.58 3.59 11.17", "O 0.55 5.15 11.12", "O 2.68 7.23 11.12", "O 0.09 2.48 11.21", "O 4.22 5.76 12.75", "O -1.33 6.10 12.77", "O 2.02 3.58 12.88", "O -3.53 3.90 12.90", "O 0.59 7.20 14.46", "O -1.98 2.44 14.54", "O 0.15 4.55 14.55", "W -0.90 6.08 14.49", "W 4.30 6.13 14.48", "O 0.66 1.94 14.53", "O 2.75 5.07 15.04", "W 1.74 3.49 15.07", "W 1.66 8.73 15.07", "O 0.11 9.78 15.03", "O -1.98 7.62 15.04", "O -2.40 5.02 15.11", "O 1.69 8.25 16.76", "O 1.30 3.43 16.77", "O 3.87 4.32 17.87", "S 3.77 5.75 17.87", "O 4.43 6.50 16.78", "O 2.27 6.13 17.92", "C 4.42 6.37 19.41", "C 5.68 6.95 19.46", "C 6.21 7.31 20.70", "C 5.47 7.10 21.86", "C 4.19 6.53 21.79", "C 3.66 6.15 20.56", "H 6.26 7.11 18.54", "H 7.20 7.76 20.74", "H 5.88 7.39 22.83", "H 3.61 6.37 22.70", "H 2.66 5.70 20.49", "O -0.48 6.16 16.79", "S -1.17 5.52 17.92", "O -2.60 5.63 17.99", "O -0.81 4.02 17.95", "C -0.49 6.18 19.42", "C -0.62 5.40 20.58", "C -0.20 5.95 21.79", "C 0.33 7.24 21.84", "C 0.45 8.00 20.67", "C 0.04 7.46 19.44", "H -1.03 4.39 20.53", "H -0.28 5.35 22.70", "H 0.66 7.66 22.79", "H 0.87 9.01 20.69", "H 0.13 8.04 18.53", "H 2.05 7.07 17.46", "H 0.12 3.79 17.48"]}, "run_times": ["rev-vdW-DF2 relaxation of a molecule in VASP, with the learned potential PET-MAD-S choosing the steps (16 atoms): 421 s on 32 vCPUs (Intel Xeon).", "single points of a molecule in VASP, in rev-vdW-DF2, optB88-vdW, BEEF-vdW (16 atoms): 269 s on 32 vCPUs (AMD EPYC).", "single points of a molecule in VASP, in r²SCAN+rVV10 (16 atoms): 225 s on 32 vCPUs (AMD EPYC).", "search over packings with the learned potential PET-MAD-S and D3, 6 runs (88 to 96 atoms): 719 to 1,138 s each on 32 vCPUs (AMD EPYC, Intel Xeon).", "rev-vdW-DF2 relaxation in VASP, with the learned potential PET-MAD-S choosing the steps, 9 runs (64 to 96 atoms): 631 to 7,019 s each on 32 vCPUs (AMD EPYC, Intel Xeon).", "single points in VASP, in rev-vdW-DF2, optB88-vdW, BEEF-vdW, 3 runs (64 to 96 atoms): 479 to 728 s each on 32 vCPUs (AMD EPYC, Intel Xeon).", "single points in VASP, in r²SCAN+rVV10, 3 runs (64 to 96 atoms): 677 to 872 s each on 32 vCPUs (AMD EPYC, Intel Xeon).", "single points in VASP, in rev-vdW-DF2, with spin, 2 runs (80 to 96 atoms): 625 to 663 s each on 32 vCPUs (AMD EPYC).", "search over packings with the learned potential PET-MAD-S and D3, 6 runs (76 to 80 atoms): 500 to 543 s each on 16 vCPUs (AMD EPYC, Intel Xeon)."]}